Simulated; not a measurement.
{"formula": "La(OH)2F", "space_group": "P2_1/m", "property": "effective masses", "method": {"name": "r²SCAN without spin–orbit coupling or phonons, as the bare bands' conductivity masses, averaged over each edge's carriers at 300 K", "program": "The DFT code and BoltzTraP2 26.3.1", "known_error": "In our tests against HSE06 with spin–orbit coupling, r²SCAN's mean masses were 8% off for the electrons of 12 semiconductors and 13% off for the holes of nine, which were mostly too light."}, "notes": ["A carrier's mass is the harmonic mean over directions.", "The distance to the next band is the least at one k-point, among the states within 0.1 eV of the edge.", "The remaining notes are on the crystal's structure and ground state.", "The gap in r²SCAN is typically 20 to 30% too narrow, by our tests."], "values": {"electron_mass_mₑ": 0.75, "electron_masses_by_direction_mₑ": {"along b": 0.67, "at 5° from the normal to the ab plane": 0.73, "at 5° from a": 0.86}, "electron_density_of_states_mass_mₑ": 0.72, "effective_density_of_conduction_states_at_300_K_per_cm3": 1.5e+19, "conduction_bottom_at": "Γ", "distance_to_the_next_conduction_band_eV": 0.71, "hole_mass_mₑ": 2.8, "hole_masses_by_direction_mₑ": {"along b": 1.6, "at 15° from c": 3.0, "at 15° from the normal to the bc plane": 7.4}, "hole_density_of_states_mass_mₑ": 3.1, "effective_density_of_valence_states_at_300_K_per_cm3": 1.3e+20, "valence_top_at": "Γ", "distance_to_the_next_valence_band_eV": 0.1}, "structure": {"cell": {"a": 6.369, "b": 3.856, "c": 6.493, "beta": 120.32}, "sites": [["La", "2e", 0.162, 0.25, 0.3277], ["O", "2e", 0.108, 0.25, 0.917], ["O", "2e", 0.8044, 0.25, 0.3914], ["H", "2e", 0.2432, 0.25, 0.8899], ["H", "2e", 0.6415, 0.25, 0.2566], ["F", "2e", 0.5794, 0.25, 0.6806]], "relaxed_in": "r²SCAN", "starting_structure": "a calculated one, made by putting other elements into a structure from the Materials Project or the Crystallography Open Database and relaxing it with the learned potential PET-OMat"}, "ground_state": {"method": "r²SCAN", "program": "dft", "energy_above_hull_meV_per_atom": 0, "magnetic_order": "none"}, "run_times": {"this_property": ["r²SCAN single point with band energies (12 atoms, 72 k-points, bands at 113 k-points): 13 s on 4 vCPUs (Intel Xeon).", "r²SCAN single point with band energies, 4 runs (12 atoms, 72 k-points): from 4 s (bands at 320 k-points) to 10 s (bands at 262 k-points) on 16 vCPUs, summing to 28 s.", "BoltzTraP2, band interpolation and Boltzmann transport (12 atoms, 3 bands, 635 irreducible k-points): 17 s on 4 vCPUs (Intel Xeon).", "Together these used 9.5 vCPU-minutes."]}}